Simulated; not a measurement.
{"step": "Al(CH3)3* + RuCl2(CO)3* → Al(CH3)3Cl* + RuCl(CO)3*", "face": "RuAl(110)", "about": "Part of a network of reactions for the thermal atomic layer deposition of RuAl on itself. The slab was cut from the crystal at rev-vdW-DF2's lattice (a = 2.993 Å), and is 6.3 Å thick, with its lowest 50% of atoms held and Al and Ru outermost. In rev-vdW-DF2 its surface energy is 42% above that of the lowest face that was tried, (100), at chemical potentials midway between those of the film's equilibria with its two neighbouring solids. In rev-vdW-DF2's tests of this slab with Cl, CO and an adatom, a finer k-mesh than the energies' moved an energy of adsorption by up to 0.007 eV (0.4%), a wider cell (where the site was the same) by 0.01 eV (0.6%), and more held layers by 0.05 eV (2.7%), where the percentages are of those energies' mean size. The clean slab has no moment in rev-vdW-DF2, but r²SCAN+rVV10 has a magnetic state that is 1 meV an atom lower, which isn't used.", "method": "Plane-wave PAW DFT in our DFT code. rev-vdW-DF2 made the structures and vibrations, from starts that learned potentials proposed, and r²SCAN+rVV10, optB88-vdW and RPBE are single points on those structures. optB88-vdW is close kin to rev-vdW-DF2, so their agreement shows little, and RPBE has no dispersion, so it binds large fragments too weakly. A star marks what is adsorbed. Each fragment is alone in its cell on a clean face, where a film that grows is crowded and rough. Energies are electronic, with no zero-point energy unless they say so. The slab is Al56Ru56, with its lowest 56 atoms held, in a cell of 1.77 nm² by 25 Å, with a dipole correction. Its k-mesh is 2×2 shifted for structures and 3×3 shifted for energies, which are extrapolated from a Gaussian smearing of 0.2 eV. Each energy had a search for lower electronic states. rev-vdW-DF2's also tested for a magnet, and the other methods have spin only where it found one. Wavenumbers are with the slab held still, so by the reduced mass the stretch of a bond to one of its atoms is too low, by up to about half where that atom is much the lighter. Reactants and products are each at their lowest found, and apart, from runs that aren't among those timed here. For a metal complex that any cycle doses, a whole silane, H2, O2, O3 and N2O, that is only among the forms in which it lands from the gas. Atoms count as bonded within 1.22 times the sum of their covalent radii plus 0.1 Å, and hollows of different stacking aren't told apart.", "search": "The learned potential PET-MAD began 36 scans and 80 guesses with the bonds half made, and refined the lowest. Another learned potential climbed from 32 copies of the lowest tops. DFT tried 1 of the lowest paths, and a lower one may exist. Moves between sites and conformers are taken to be faster than the step. One calculator jumped between all these structures, which is the likely cause of any warning on its trajectory's energy.", "known_errors": ["Against 15 barriers of small molecules on Ru, Rh, Ir and NiAl, derived from measurements (three are those of functionals that match molecular beams, one of them RPBE), the mean absolute error was 0.41 eV (46% of the mean size) in rev-vdW-DF2, 0.50 (55%) in r²SCAN+rVV10, 0.35 (39%) in optB88-vdW and 0.16 (18%) in RPBE. On average rev-vdW-DF2 put the 7 from the gas 0.56 eV (77%) too low, the 5 splittings on the surface 0.29 eV (31%) too low and the 3 recombinations 0.28 eV (22%) too high. In rev-vdW-DF2, 29 differences between them of over 0.2 eV (0.87 on average) were 58% off, and 86% had the right sign. So rev-vdW-DF2 missed our pass mark (0.2 eV and 25%, with differences under 50% off and 85% right in sign). RPBE met it. Trends between faces are barely tested. No measured case had a halogen, a precursor or a large ligand, or was on Mo or a silicide.", "In all 26 whole reactions that were checked against tabulated enthalpies (of metal halides, carbonyls and RuO₄), all four methods put the way from the gaseous precursor to the film too far uphill, by a mean 1.6 to 1.9 eV a molecule (47% to 57% of the mean size). Their spread doesn't show this error, and how it's shared among the steps is unknown.", "A random 162 steps were searched again on PET-MAD alone, about three times as hard and from another seed. In rev-vdW-DF2 its top was over 0.1 eV lower (about 14% of a typical barrier) in 24, and that much higher in 11. Only 10 of the lower ones were converged saddles that lead to the products, and those were at most 0.5 eV lower.", "As a test of the program alone, VASP made r²SCAN+rVV10 single points on the same structures for 1099 steps of smaller fragments without spin. Its barriers differed from our DFT code's by a mean 0.004 eV (0.6% of their mean size), and by at most 0.03."], "outcome": "On the lowest proposed path DFT couldn't converge this step's saddle, so the barrier is only an estimate, which may be too high or too low. The top is no stationary point: DFT relaxed it with its reacting coordinates held where PET-MAD's path was highest, and with springs on any other bond within the adsorbate that was about to part. Its distances from the slab were held too, as a first relaxation slid away from that point or was otherwise unsound. ", "reaction_energy_eV": {"rev-vdW-DF2": 0.16, "r²SCAN+rVV10": 0.19, "optB88-vdW": 0.09, "RPBE": 0.28, "range": "0.19 eV, 106% of their mean size (0.10 eV without RPBE)", "signs": "agree"}, "in_rev-vdW-DF2": {"apart": {"Al(CH3)3*": "Al to 1 Al and 2 Ru; C to 1 Ru (×2)", "RuCl2(CO)3*": "Ru to 2 Al and 2 Ru; C to 1 Al and 2 Ru (×2); O to 1 Ru (×2); Cl to 2 Ru (×2)", "Al(CH3)3Cl*": "H to 1 Ru (×2); Cl to 1 Al and 2 Ru", "RuCl(CO)3*": "Ru to 2 Al and 2 Ru; C to 1 Al and 2 Ru (×3); O to 1 Ru (×2); Cl to 2 Ru"}, "at_the_top": {"bonds_to_the_slab_Å": {"Al1–Ru(s)": [2.54, 2.65], "Al1–Al(s)": [2.69], "C6–Ru(s)": [2.46], "C10–Ru(s)": [2.29], "Cl21–Ru(s)": [2.36, 2.42], "Cl21–Al(s)": [2.69]}, "own_bonds_Å": {"Al1–C2": 1.97, "Al1–C6": 2.02, "Al1–C10": 2.19, "Al1–H12": 1.97, "Ru14–C15": 1.97, "C15–O16": 1.15, "Ru14–C17": 1.83, "C17–O18": 1.18, "Ru14–C19": 1.94, "C19–O20": 1.15, "Ru14–Cl21": 2.69, "Ru14–Cl22": 2.46}, "bader_charge_e": -0.69, "bader_charges_e": {"Al1": 2.13, "C2": -0.7, "C6": -0.75, "C10": -0.47, "Ru14": 0.8, "C15": 0.97, "O16": -1.09, "C17": 0.81, "O18": -1.17, "C19": 0.93, "O20": -1.13, "Cl21": -0.51, "Cl22": -0.57}, "work_function_eV": {"clean": 4.91, "with_it": 5.31}, "d_band_centre_of_the_bonded_atoms_when_clean_eV": -0.83, "moment_of_the_cell_μB": 0.3, "largest_move_of_a_slab_atom_Å": 0.24, "wavenumbers_cm-1": "47i 19 27 44 47 49 61 69 73 92 97 104 114 123 134 136 166 179 195 211 222 240 249 252 266 272 276 339 366 379 409 421 435 453 496 508 516 578 590 625 637 646 670 691 748 1162 1165 1265 1332 1357 1371 1374 1378 1458 1793 1955 2041 2700 2772 2920 2922 2948 2997 2998 3020 3023"}}, "notes": ["Whatever has over nine atoms other than H is in a wider cell than the rest. Each energy is taken against its own cell's clean slab."], "doubts": ["Some of these results are doubtful; see the notes after them."], "notes_on_the_results": {"doubts": ["The top has a moment, but r²SCAN+rVV10 would make the whole slab a magnet. So that method ran without spin, and its energy includes rev-vdW-DF2's change with spin, of -0.00 eV."]}, "run_times": ["a search for a fragment's poses with the learned potential PET-MAD (125 atoms): 1,128 s on 16 vCPUs (AMD EPYC).", "a search for a step's saddles with the learned potential PET-MAD (134 atoms): 2,897 s on 16 vCPUs (Intel Xeon).", "rev-vdW-DF2 search for a saddle and its ends in our DFT code, with the learned potential PET-MAD choosing the steps (134 atoms): 3,446 s on 16 vCPUs (AMD EPYC).", "rev-vdW-DF2 relaxation of a slab in our DFT code (112 atoms): 59 s on 16 vCPUs (Intel Xeon).", "rev-vdW-DF2 single point on a slab in our DFT code, with a search for lower electronic states, 4 runs (112 to 134 atoms): 43 to 1,240 s each on 16 vCPUs (AMD EPYC, Intel Xeon).", "r²SCAN+rVV10 single point on a slab in our DFT code, with a search for lower electronic states, 2 runs (112 to 134 atoms): 177 to 517 s each on 16 vCPUs (AMD EPYC, Intel Xeon).", "optB88-vdW single point on a slab in our DFT code, with a search for lower electronic states (112 atoms): 302 s on 16 vCPUs (Intel Xeon).", "RPBE single point on a slab in our DFT code, with a search for lower electronic states (112 atoms): 69 s on 16 vCPUs (AMD EPYC).", "searches for saddles and their ends with a learned potential, and not DFT (134 atoms): 42 s on one shared H100.", "rev-vdW-DF2 relaxation of a held top in our DFT code, with the learned potential PET-MAD choosing the steps (134 atoms): 123 s on 16 vCPUs (AMD EPYC).", "optB88-vdW single point on a slab in our DFT code, with a search for lower electronic states (134 atoms): 446 s on 32 vCPUs (Intel Xeon).", "RPBE single point on a slab in our DFT code, with a search for lower electronic states (134 atoms): 134 s on 32 vCPUs (AMD EPYC).", "rev-vdW-DF2 force constants of an adsorbate by finite differences in our DFT code, 4 runs (134 atoms): 735 to 2,993 s each on 16 vCPUs (AMD EPYC, Intel Xeon)."]}